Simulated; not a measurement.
{"step": "AlF* + H* → Al* + HF*", "face": "Al₃Ti(110)", "about": "Part of a network of reactions for the thermal atomic layer deposition of Al3Ti on itself. The slab was cut from the crystal at rev-vdW-DF2's lattice (a = 3.833, c = 8.610 Å), and is 8.1 Å thick, with its lowest 57% of atoms held and Al outermost. In rev-vdW-DF2 it had the lowest surface energy of 23 endings of 9 low-index faces that aren't polar, each in its smallest cell, at chemical potentials midway between those of the film's equilibria with its two neighbouring solids. In rev-vdW-DF2's tests of this slab with Cl, CO and an adatom, a finer k-mesh than the energies' moved an energy of adsorption by up to 0.03 eV (1.9%), a wider cell (where the site was the same) by 0.007 eV (0.5%), and more held layers by 0.07 eV (4.5%), where the percentages are of those energies' mean size.", "method": "Plane-wave PAW DFT in our DFT code. rev-vdW-DF2 made the structures and vibrations, from starts that learned potentials proposed, and r²SCAN+rVV10, optB88-vdW and RPBE are single points on those structures. optB88-vdW is close kin to rev-vdW-DF2, so their agreement shows little, and RPBE has no dispersion, so it binds large fragments too weakly. A star marks what is adsorbed. Each fragment is alone in its cell on a clean face, where a film that grows is crowded and rough. Energies are electronic, with no zero-point energy unless they say so. The slab is Al66Ti18, with its lowest 48 atoms held, in a cell of 1.40 nm² by 22.5 Å, with a dipole correction. Its k-mesh is 2×2 shifted for structures and 3×3 shifted for energies, which are extrapolated from a Gaussian smearing of 0.2 eV. Each energy had a search for lower electronic states. rev-vdW-DF2's also tested for a magnet, and the other methods have spin only where it found one. Wavenumbers are with the slab held still, so by the reduced mass the stretch of a bond to one of its atoms is too low, by up to about half where that atom is much the lighter. Reactants and products are each at their lowest found, and apart, from runs that aren't among those timed here. Atoms count as bonded within 1.22 times the sum of their covalent radii plus 0.1 Å, and hollows of different stacking aren't told apart.", "search": "The learned potential PET-MAD began 18 scans and 40 guesses with the bonds half made, and refined the lowest, which it also tried at 24 other places. Another learned potential climbed from 32 copies of the lowest tops. DFT tried 2 of the lowest paths, and a lower one may exist. Moves between sites and conformers are taken to be faster than the step. One calculator jumped between all these structures, which is the likely cause of any warning on its trajectory's energy.", "known_errors": ["Against 15 barriers of small molecules on Ru, Rh, Ir and NiAl, derived from measurements (three are those of functionals that match molecular beams, one of them RPBE), the mean absolute error was 0.41 eV (46% of the mean size) in rev-vdW-DF2, 0.50 (55%) in r²SCAN+rVV10, 0.35 (39%) in optB88-vdW and 0.16 (18%) in RPBE. On average rev-vdW-DF2 put the 7 from the gas 0.56 eV (77%) too low, the 5 splittings on the surface 0.29 eV (31%) too low and the 3 recombinations 0.28 eV (22%) too high. In rev-vdW-DF2, 29 differences between them of over 0.2 eV (0.87 on average) were 58% off, and 86% had the right sign. So rev-vdW-DF2 missed our pass mark (0.2 eV and 25%, with differences under 50% off and 85% right in sign). RPBE met it. Trends between faces are barely tested. No measured case had a halogen, a precursor or a large ligand, or was on Mo or a silicide.", "In all 26 whole reactions that were checked against tabulated enthalpies (of metal halides, carbonyls and RuO₄), all four methods put the way from the gaseous precursor to the film too far uphill, by a mean 1.6 to 1.9 eV a molecule (47% to 57% of the mean size). Their spread doesn't show this error, and how it's shared among the steps is unknown.", "A random 162 steps were searched again on PET-MAD alone, about three times as hard and from another seed. In rev-vdW-DF2 its top was over 0.1 eV lower (about 14% of a typical barrier) in 24, and that much higher in 11. Only 10 of the lower ones were converged saddles that lead to the products, and those were at most 0.5 eV lower.", "As a test of the program alone, VASP made r²SCAN+rVV10 single points on the same structures for 1099 steps of smaller fragments without spin. Its barriers differed from our DFT code's by a mean 0.004 eV (0.6% of their mean size), and by at most 0.03."], "outcome": "The top is a saddle that was converged on DFT's forces, with a negative curvature along its mode. DFT relaxations from its two sides gave the structures before and after it. Those could stop at 0.05 eV/Å, so either may be a shelf and no true minimum.", "top_above_the_reactants_eV": {"rev-vdW-DF2": 2.09, "r²SCAN+rVV10": 2.22, "optB88-vdW": 2.17, "RPBE": 2.01, "range": "0.21 eV, 10% of their mean size (0.13 eV without RPBE)"}, "reaction_energy_eV": {"rev-vdW-DF2": 1.72, "r²SCAN+rVV10": 1.86, "optB88-vdW": 1.79, "RPBE": 1.47, "range": "0.39 eV, 23% of their mean size (0.14 eV without RPBE)", "signs": "agree"}, "rates": {"about": "By transition-state theory, at kT/h over the highest in free energy of the top and the two sides, with no tunnelling, diffusion or count of equivalent paths. Where two fragments meet, a constant is per site, and is to be multiplied by both coverages. The adsorbate's atoms vibrate harmonically on a rigid slab, with imaginary modes and those under 50 cm⁻¹ raised to that, which understates the entropy of what is loosely bound.", "°C": [200, 300, 400], "forward": {"rev-vdW-DF2_zero_point_change_to_the_top_eV": -0.1, "rev-vdW-DF2_prefactor_over_the_top_at_300_°C_per_s": "6.2e+12", "log10_rate_constant_per_s": {"rev-vdW-DF2": [-8.5, -4.7, -2.1], "r²SCAN+rVV10": [-10.0, -5.9, -3.1], "optB88-vdW": [-9.4, -5.5, -2.7], "RPBE": [-7.7, -4.1, -1.5], "range": [2.3, 1.8, 1.6], "range_without_RPBE": [1.5, 1.2, 1.0]}}, "backward": {"rev-vdW-DF2_zero_point_change_to_the_top_eV": -0.13, "rev-vdW-DF2_prefactor_over_the_top_at_300_°C_per_s": "1.8e+11", "log10_rate_constant_per_s": {"rev-vdW-DF2": [8.8, 9.2, 9.5], "r²SCAN+rVV10": [8.7, 9.1, 9.4], "optB88-vdW": [8.6, 9.0, 9.3], "RPBE": [6.9, 7.6, 8.1], "range": [1.9, 1.6, 1.4], "range_without_RPBE": [0.2, 0.2, 0.2]}}}, "in_rev-vdW-DF2": {"apart": {"AlF*": "Al to 4 Al and 1 Ti", "H*": "H to 2 Al and 1 Ti", "Al*": "Al to 5 Al", "HF*": "no bond to the slab"}, "along_the_path": {"before": {"eV_against_the_top_on_the_structures_mesh": -1.96, "parting_Al1–F2_Å": 1.67, "forming_F2–H3_Å": 6.04, "bonded": "Al to 4 Al and 1 Ti; H to 2 Al and 1 Ti"}, "top": {"eV_against_the_top_on_the_structures_mesh": 0.0, "parting_Al1–F2_Å": 1.97, "forming_F2–H3_Å": 1.17, "bonded": "Al to 5 Al"}, "after": {"eV_against_the_top_on_the_structures_mesh": -0.34, "parting_Al1–F2_Å": 3.84, "forming_F2–H3_Å": 0.95, "bonded": "Al to 5 Al"}}, "at_the_top": {"bonds_to_the_slab_Å": {"Al1–Al(s)": [2.66, 2.76, 2.83, 2.85, 2.9]}, "own_bonds_Å": {"Al1–F2": 1.97, "F2–H3": 1.17}, "bader_charge_e": -0.25, "bader_charges_e": {"Al1": 0.41, "F2": -0.83, "H3": 0.17}, "work_function_eV": {"clean": 4.3, "with_it": 4.39}, "largest_move_of_a_slab_atom_Å": 0.26, "wavenumbers_cm-1": "881i 75 105 162 181 201 489 610 778", "structure_Å": "Al1 0.00 0.00 1.28; F2 -1.70 0.44 2.17; H3 -2.25 0.92 1.25; Al(s) 0.29 -0.01 -1.36; Al(s) 1.58 -2.11 0.08; Al(s) -1.05 2.24 -0.08; Al(s) -1.08 -2.21 0.03; Al(s) 1.58 2.06 0.12"}}, "run_times": ["a search for a fragment's poses with the learned potential PET-MAD (86 atoms): 122 s on 16 vCPUs (Intel Xeon).", "a search for a step's saddles with the learned potential PET-MAD (87 atoms): 1,647 s on 16 vCPUs (AMD EPYC).", "rev-vdW-DF2 search for a saddle and its ends in our DFT code, with the learned potential PET-MAD choosing the steps (87 atoms): 980 s on 16 vCPUs (Intel Xeon).", "rev-vdW-DF2 relaxation of a slab in our DFT code (84 atoms): 22 s on 16 vCPUs (AMD EPYC).", "rev-vdW-DF2 single point on a slab in our DFT code, with a search for lower electronic states, 3 runs (84 to 87 atoms): 23 to 285 s each on 16 vCPUs (AMD EPYC).", "r²SCAN+rVV10 single point on a slab in our DFT code, with a search for lower electronic states, 2 runs (84 to 87 atoms): 110 to 147 s each on 16 vCPUs (AMD EPYC, Intel Xeon).", "optB88-vdW single point on a slab in our DFT code, with a search for lower electronic states, 2 runs (84 to 87 atoms): 27 to 43 s each on 16 vCPUs (AMD EPYC).", "RPBE single point on a slab in our DFT code, with a search for lower electronic states, 2 runs (84 to 87 atoms): 31 to 49 s each on 16 vCPUs (AMD EPYC, Intel Xeon).", "searches for saddles and their ends with a learned potential, and not DFT (87 atoms): 23 s on one shared H100.", "rev-vdW-DF2 force constants of an adsorbate by finite differences in our DFT code (87 atoms): 354 s on 16 vCPUs (Intel Xeon)."]}